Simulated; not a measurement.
{"material": "Immm Sr₂PdO₃(001) on Cmcm BaCu₄S₃(010)", "family": "junctions of semiconductors and insulators", "design": {"substrate": "BaCu4S3", "film": "Sr2PdO3", "fit": 1}, "method": "One abrupt interface between two stoichiometric slabs in vacuum, at 0 K, with the film strained to the substrate. Indices are on the axes of each space group's standard setting. Each crystal was relaxed beforehand in r²SCAN+rVV10 in VASP. The learned potential PET-MAD ranked its faces and endings, and with D3 chose the arrangement, and but for magnetic metals and some other magnets set the film's thinning and inner displacements and each slab's far face, which DFT holds as they are. r²SCAN+rVV10 in our DFT code (PAW, 480 eV, dipole correction) relaxed up to 6 Å on each side of the interface, and the same atoms of each slab alone, for up to three pairs of endings. The values are those of the pair with the highest work of separation less the cost of its two cuts, which is the potential's less what the bare slabs gain in DFT. Band edges are those of the unstrained bulk crystals in HSE06, plus any spin–orbit shift from r²SCAN in VASP, lined up by the atoms' potentials in each slab's middle, and followed to the interface along any field there.", "check_against_measurements": {"summary": "The valence offsets were compared with published measurements on 103 pairs, whatever face was measured, and the conduction offsets on 40, many of them derived from measured gaps. They were 0.91 and 0.93 eV off (root mean square). Half of the valence offsets were within 0.38 eV, but 19 missed by over 1 eV, and the worst by 3.9 eV. Sorted afterwards, those with a face that is said to be made neutral by a partly filled plane, or with a warning of a field, did no better than predicting no change, and those with a gap of over 6 eV were about 1.2 eV off. The work and the dipole are unchecked. About a fifth of the library was added after this comparison: most of its magnets, ordered alloys and semimetals, every crystal of over 24 atoms, and those with Pr, Nd or a noble gas.", "properties": {"valence offset": {"bar": "missed, with a mean error in a change of 0.92 eV, against a bar of 0.35 and 1.76 for predicting no change", "least_change_taken_as_resolved": "0.95 eV"}, "conduction offset": {"bar": "missed, with a mean error in a change of 0.70 eV, against a bar of 0.35 and 1.42 for predicting no change", "least_change_taken_as_resolved": "0.95 eV"}}}, "known_limit": "An outer plane is only partly filled on BaCu₄S₃(010) (which keeps Ba of a plane of Ba₂). Such a face's bare levels may be far from a real surface's, and so may the line-up where the crystals hardly bond. The comparison with measurements didn't count these among its partly filled polar planes. Our DFT code often warns that a k-mesh, which is shifted off Γ, lacks the crystal's symmetry. For 107 bulk crystals with that warning, the HSE06 gaps were within 0.1 eV of VASP's. Its effect on the slabs is untested.", "warnings": ["Nothing tests whether the two crystals would react, or whether this interface could be grown. Other faces, endings or oxygen contents can give very different values."], "caution": "Some of these results are doubtful; see the notes after them.", "substrate": {"formula": "BaCu4S3", "space_group": "Cmcm", "lattice_lengths_A": [3.927, 14.27, 10.082], "face": "(010)", "cells_in_the_ending": 1, "outer_planes_before_relaxing": "Ba, S₂ at 1.5 Å, Cu₂ at 2.3 Å, S at 2.8 Å", "hse06_gap_eV": 0.87, "r2scan_rvv10_gap_without_spin_orbit_coupling_eV": 0.17, "spin_orbit_coupling_included": true, "bare_ionisation_energy_eV": 3.29, "bare_electron_affinity_eV": 2.42}, "film": {"formula": "Sr2PdO3", "space_group": "Immm", "lattice_lengths_A": [3.518, 3.992, 12.779], "face": "(001)", "cells_in_the_ending": 1, "outer_planes_before_relaxing": "SrO, PdO at 2.0 Å", "note": "The lattice lengths are the unstrained crystal's, and the bare levels the strained film's.", "hse06_gap_eV": 2.03, "r2scan_rvv10_gap_without_spin_orbit_coupling_eV": 0.57, "spin_orbit_coupling_included": true, "bare_ionisation_energy_eV": 3.72, "bare_electron_affinity_eV": 1.69}, "fit": "3 cells of Sr₂PdO₃(001) on 1 of BaCu₄S₃(010), with [010] along [100], in 39.6 Å² and 136 atoms; the film is strained by −1.6% and −4.5% in the plane and +1.7% along its normal", "values": {"valence_offset_eV": -0.7, "conduction_offset_eV": 0.46, "work_of_separation_J_per_m2": 0.79, "shortest_distance_across_A": 2.49, "interface_dipole_eV": -0.28, "alignment": "straddling (type I), with the lower conduction edge in BaCu₄S₃ and the higher valence edge in BaCu₄S₃"}, "standard_errors": {}, "definitions": {"valence_offset_eV": "The film's valence edge less the substrate's.", "conduction_offset_eV": "The film's conduction edge less the substrate's.", "work_of_separation_J_per_m2": "The energy to part the interface into two relaxed slabs, with the film still strained.", "shortest_distance_across_A": "The shortest distance between an atom of the substrate and one of the film.", "interface_dipole_eV": "How far joining raises the film's levels against the substrate's, from where a common vacuum level puts them."}, "search": ["the learned potential PET-MAD, with D3's dispersion, relaxed 32 placings, and has a work of separation of 0.84 J/m² for this one", "BaCu₄S₃ ends, before relaxing and in one cell of its face, in Ba, S₂ at 1.5 Å, Cu₂ at 2.3 Å, S at 2.8 Å", "Sr₂PdO₃ ends, before relaxing and in one cell of its face, in SrO, PdO at 2.0 Å"], "other_endings": [], "bonding": "shortest distance across 2.49 Å (O–Ba, the film's atom first); contacts within 1.17 times their covalent radii and 0.7 Å of both atoms' shortest: O–Ba 2.5 per nm² at 2.49 Å, Sr–S 5.1 per nm² at 3.17–3.26 Å", "structure": {"cell_A": [[3.927, 0.0, 0.0], [0.0, 10.082, 0.0], [0.0, 0.0, 67.2]], "symbols": "Ba S S Cu Cu S Cu Cu Cu Cu S Cu Cu S S Ba Ba S S Cu Cu S Cu Cu Cu Cu S Cu Cu S S Ba Ba S S Cu Cu S Cu Cu Cu Cu S Cu Cu S S Ba Ba S S Cu Cu S Cu Cu Cu Cu S Cu Cu S S Ba O Sr Pd O Sr O O Sr Pd O Sr O O Sr Pd O Sr O O Sr Pd O Sr O O Sr Pd O Sr O O Sr Pd O Sr O O Sr Pd O Sr O O Sr Pd O Sr O O Sr Pd O Sr O O Sr Pd O Sr O O Sr Pd O Sr O O Sr Pd O Sr O", "substrate_atoms": 64, "positions_from_the_learned_potential_A": [[1.96, 7.56, 7.18], [3.92, 9.79, 7.67], [3.92, 5.33, 7.67], [1.96, 0.53, 8.42], [1.96, 4.51, 8.42], [1.96, 2.52, 9.45], [3.93, 6.29, 9.75], [0.01, 8.84, 9.75], [3.92, 3.77, 9.94], [3.92, 1.28, 9.94], [1.96, 7.56, 10.52], [1.96, 9.84, 11.17], [1.96, 5.28, 11.16], [0.0, 0.51, 12.04], [0.0, 4.53, 12.04], [0.0, 7.56, 13.42], [1.96, 2.52, 13.51], [1.96, 9.57, 14.89], [1.96, 5.55, 14.89], [0.0, 0.22, 15.7], [0.0, 4.82, 15.7], [0.0, 2.52, 16.21], [1.96, 6.32, 17.01], [1.96, 8.8, 17.01], [1.96, 3.76, 17.06], [1.96, 1.28, 17.06], [0.0, 7.56, 17.86], [3.93, 9.86, 18.36], [3.93, 5.26, 18.36], [1.96, 0.51, 19.18], [1.96, 4.53, 19.18], [1.96, 7.56, 20.55], [3.93, 2.52, 20.65], [0.0, 9.57, 22.02], [0.0, 5.55, 22.02], [1.96, 0.22, 22.84], [1.96, 4.82, 22.84], [1.96, 2.52, 23.34], [3.93, 6.32, 24.14], [3.93, 8.8, 24.14], [0.0, 3.76, 24.19], [0.0, 1.28, 24.19], [1.96, 7.56, 24.99], [1.96, 9.86, 25.5], [1.96, 5.26, 25.5], [3.93, 0.51, 26.31], [3.93, 4.53, 26.31], [0.0, 7.56, 27.69], [1.96, 2.52, 27.78], [1.96, 9.57, 29.16], [1.96, 5.55, 29.16], [0.0, 0.22, 30.03], [3.93, 4.8, 30.0], [3.92, 2.5, 30.62], [1.96, 6.22, 31.3], [1.96, 8.71, 31.22], [1.96, 3.67, 31.37], [1.98, 1.14, 31.46], [3.92, 7.54, 31.73], [3.92, 9.48, 32.83], [3.93, 5.68, 32.92], [1.96, 0.22, 33.57], [1.96, 4.75, 33.43], [0.0, 2.51, 33.93], [1.98, 1.28, 60.02], [0.01, 2.92, 59.91], [1.97, 1.31, 57.97], [0.01, 1.12, 58.03], [0.01, 9.64, 56.06], [1.98, 1.28, 55.9], [0.01, 9.68, 53.56], [1.97, 1.24, 53.41], [0.01, 9.73, 51.49], [1.97, 9.53, 51.5], [1.98, 1.24, 49.57], [0.01, 9.68, 49.42], [1.97, 1.28, 47.06], [0.01, 2.92, 46.91], [1.97, 1.32, 44.98], [0.01, 1.13, 45.0], [0.01, 9.64, 43.07], [1.98, 1.28, 42.92], [0.01, 9.67, 40.61], [1.97, 1.23, 40.42], [0.01, 9.65, 38.56], [1.97, 9.47, 38.44], [1.97, 1.13, 36.69], [0.01, 2.93, 36.38], [1.98, 4.64, 60.02], [0.01, 6.28, 59.91], [1.97, 4.68, 57.97], [0.01, 4.48, 58.03], [0.01, 2.92, 56.06], [1.98, 4.64, 55.9], [0.01, 2.96, 53.56], [1.97, 4.6, 53.41], [0.01, 3.0, 51.49], [1.97, 2.81, 51.5], [1.98, 4.6, 49.57], [0.01, 2.96, 49.42], [1.97, 4.64, 47.06], [0.01, 6.28, 46.91], [1.97, 4.68, 44.98], [0.01, 4.49, 45.0], [0.01, 2.92, 43.07], [1.98, 4.64, 42.92], [0.01, 2.96, 40.53], [1.98, 4.61, 40.4], [0.01, 3.01, 38.47], [1.97, 2.81, 38.45], [1.97, 4.67, 36.57], [0.01, 6.34, 36.47], [1.98, 8.0, 60.02], [0.01, 9.64, 59.91], [1.97, 8.04, 57.97], [0.01, 7.84, 58.03], [0.01, 6.28, 56.06], [1.98, 8.0, 55.9], [0.01, 6.32, 53.56], [1.97, 7.96, 53.41], [0.01, 6.36, 51.49], [1.97, 6.17, 51.5], [1.98, 7.96, 49.57], [0.01, 6.32, 49.42], [1.97, 8.0, 47.06], [0.01, 9.64, 46.91], [1.97, 8.04, 44.98], [0.01, 7.85, 45.0], [0.01, 6.28, 43.07], [1.98, 8.0, 42.92], [0.01, 6.32, 40.58], [1.97, 7.95, 40.43], [0.01, 6.4, 38.5], [1.97, 6.19, 38.46], [1.97, 7.97, 36.4], [0.01, 9.67, 36.52]], "relaxed_positions_A": [[1.96, 7.56, 7.18], [3.92, 9.79, 7.67], [3.92, 5.33, 7.67], [1.96, 0.53, 8.42], [1.96, 4.51, 8.42], [1.96, 2.52, 9.45], [3.93, 6.29, 9.75], [0.01, 8.84, 9.75], [3.92, 3.77, 9.94], [3.92, 1.28, 9.94], [1.96, 7.56, 10.52], [1.96, 9.84, 11.17], [1.96, 5.28, 11.16], [0.0, 0.51, 12.04], [0.0, 4.53, 12.04], [0.0, 7.56, 13.42], [1.96, 2.52, 13.51], [1.96, 9.57, 14.89], [1.96, 5.55, 14.89], [0.0, 0.22, 15.7], [0.0, 4.82, 15.7], [0.0, 2.52, 16.21], [1.96, 6.32, 17.01], [1.96, 8.8, 17.01], [1.96, 3.76, 17.06], [1.96, 1.28, 17.06], [0.0, 7.56, 17.86], [3.93, 9.86, 18.36], [3.93, 5.26, 18.36], [1.96, 0.51, 19.18], [1.96, 4.53, 19.18], [1.96, 7.56, 20.55], [3.93, 2.52, 20.65], [0.0, 9.57, 22.02], [0.0, 5.55, 22.02], [1.96, 0.22, 22.84], [1.96, 4.82, 22.84], [1.96, 2.52, 23.34], [3.93, 6.32, 24.14], [3.93, 8.8, 24.14], [0.0, 3.76, 24.19], [0.0, 1.28, 24.19], [1.96, 7.56, 24.99], [1.96, 9.86, 25.5], [1.96, 5.26, 25.5], [3.93, 0.51, 26.31], [3.93, 4.53, 26.31], [0.0, 7.56, 27.69], [1.96, 2.52, 27.78], [1.96, 9.57, 29.16], [1.96, 5.55, 29.16], [0.0, 0.21, 30.02], [3.93, 4.79, 29.99], [3.92, 2.5, 30.64], [1.96, 6.2, 31.3], [1.96, 8.71, 31.22], [1.96, 3.68, 31.35], [1.97, 1.14, 31.45], [3.92, 7.56, 31.75], [3.92, 9.5, 32.83], [3.93, 5.7, 32.95], [1.96, 0.23, 33.57], [1.96, 4.77, 33.43], [0.0, 2.53, 33.94], [1.97, 1.27, 60.03], [0.01, 2.91, 59.92], [1.97, 1.31, 57.98], [0.01, 1.11, 58.04], [0.01, 9.63, 56.07], [1.97, 1.27, 55.92], [0.01, 9.67, 53.57], [1.97, 1.23, 53.42], [0.01, 9.72, 51.5], [1.97, 9.52, 51.51], [1.97, 1.23, 49.58], [0.01, 9.67, 49.43], [1.97, 1.27, 47.07], [0.01, 2.91, 46.92], [1.97, 1.32, 45.0], [0.01, 1.12, 45.01], [0.01, 9.63, 43.08], [1.97, 1.27, 42.93], [0.01, 9.67, 40.62], [1.97, 1.22, 40.44], [0.01, 9.67, 38.56], [1.97, 9.45, 38.47], [1.97, 1.13, 36.71], [0.01, 2.94, 36.4], [1.97, 4.63, 60.03], [0.01, 6.27, 59.92], [1.97, 4.67, 57.98], [0.01, 4.47, 58.04], [0.01, 2.91, 56.07], [1.97, 4.63, 55.92], [0.01, 2.95, 53.57], [1.97, 4.59, 53.42], [0.01, 3.0, 51.5], [1.97, 2.8, 51.51], [1.97, 4.59, 49.58], [0.01, 2.95, 49.43], [1.97, 4.63, 47.07], [0.01, 6.27, 46.92], [1.97, 4.68, 45.0], [0.01, 4.48, 45.01], [0.01, 2.91, 43.08], [1.97, 4.63, 42.93], [0.01, 2.96, 40.54], [1.97, 4.61, 40.42], [0.01, 3.01, 38.48], [1.97, 2.79, 38.49], [1.97, 4.67, 36.59], [0.01, 6.33, 36.47], [1.97, 7.99, 60.03], [0.01, 9.63, 59.92], [1.97, 8.03, 57.98], [0.01, 7.83, 58.04], [0.01, 6.27, 56.07], [1.97, 7.99, 55.92], [0.01, 6.31, 53.57], [1.97, 7.95, 53.42], [0.01, 6.36, 51.5], [1.97, 6.16, 51.51], [1.97, 7.95, 49.58], [0.01, 6.31, 49.43], [1.97, 7.99, 47.07], [0.01, 9.63, 46.92], [1.97, 8.04, 45.0], [0.01, 7.84, 45.01], [0.01, 6.27, 43.08], [1.97, 7.99, 42.93], [0.01, 6.31, 40.6], [1.97, 7.94, 40.44], [0.01, 6.39, 38.51], [1.97, 6.17, 38.49], [1.97, 7.97, 36.42], [0.01, 9.68, 36.52]], "largest_force_eV_per_A": 0.042}, "notes_on_the_results": {"warnings": ["The slab of Sr₂PdO₃ carries a field, by which its levels are put 0.13 eV lower at the interface than in its middle. The values are less sure for that.", "In the slab of Sr₂PdO₃, the elements' potentials have shifted from the bulk's by amounts that differ by 0.28 eV, and their mean places its edges.", "The calculated cell of BaCu₄S₃ differs in shape from its measured one by over 5%, so the fit and the strains may not be the real crystal's."]}, "run_times": ["structure search with the learned potential PET-MAD and D3 (136 atoms): 129 s on 16 vCPUs (Intel Xeon).", "r²SCAN+rVV10 potentials and edges of a bulk crystal in our DFT code, 2 runs (6 to 16 atoms): 5 to 7 s each on 16 vCPUs (AMD EPYC).", "HSE06 band edges of a bulk crystal in our DFT code, 2 runs (6 to 16 atoms): 11 to 12 s each on 16 vCPUs (AMD EPYC).", "r²SCAN+rVV10 relaxation of a slab in our DFT code, 3 runs (64 to 136 atoms): 52 to 377 s each on 16 vCPUs (AMD EPYC, Intel Xeon).", "r²SCAN+rVV10 single point of a slab in our DFT code, 3 runs (64 to 136 atoms): 41 to 266 s each on 16 vCPUs (AMD EPYC, Intel Xeon)."]}